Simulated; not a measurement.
{"formula": "Hf3N4", "space_group": "C2/m", "property": "point defect", "of": {"defect": "C on N's site", "site": ["N", "4i", 0.3799, 0, 0.1098]}, "method": {"name": "HSE06 supercell at one k-point, with the atoms held where r²SCAN left them after a search in PBEsol, and corrected for its size", "program": "VASP 6.6.1, with our DFT code for the band gap and the permittivities, and pydefect 0.10.1 for the correction"}, "notes": ["Only the nearest neighbours are listed, so longer bonds may be left out.", "The remaining notes are on the crystal's structure and ground state.", "The gap in r²SCAN is typically 20 to 30% too narrow, by our tests."], "caution": "Some of these results are doubtful; see the notes after them.", "structure": {"cell": {"a": 10.579, "b": 3.201, "c": 5.631, "beta": 105.48}, "sites": [["Hf", "2a", 0, 0, 0], ["Hf", "4i", 0.2272, 0, 0.7262], ["N", "4i", 0.1547, 0, 0.3401], ["N", "4i", 0.3799, 0, 0.1098]], "relaxed_in": "r²SCAN", "starting_structure": "a calculated one from the Open Quantum Materials Database"}, "values": {"host_band_gap_eV": 1.89, "stable_charges": null, "transition_levels": [{"charges": "+3/0", "above_valence_band_eV": null, "below_conduction_band_eV": null}, {"charges": "0/-1", "above_valence_band_eV": 0.65, "below_conduction_band_eV": 1.24}]}, "ground_state": {"method": "r²SCAN", "program": "our DFT code", "energy_above_hull_meV_per_atom": 0, "magnetic_order": "none"}, "notes_on_the_results": {"notes": ["Charges from +3 to −1 were calculated, in a supercell of 63 atoms whose images lie 9.6 Å apart. There, at one mean-value k-point, away from Γ, VASP relaxed 16 defect structures with PBEsol, and then, with r²SCAN, the best at each charge that the defect held. A relaxation stops, often at its first step in the second functional, once it is predicted to gain under 4 meV more in the first or 8 meV in the second, and that gain is counted. One that runs out of steps may have up to 50 meV left. The size correction (after Kumagai and Oba) uses a static permittivity of 31 to 64 by axis. Of two sites it is on the one that is lowest at a charge of −1, by 0.65 eV in PBEsol. Its other charges were started only there, and on another site its levels may differ.", "VASP then ran HSE06 on five of the defect's structures and on the perfect cell, with the atoms held. Those are the states that were stable in r²SCAN or might become so, and the hybrid hasn't tested any other charge. The valence-band top is the perfect cell's highest level, moved by r²SCAN's step from its k-point to the true top, and the gap of 1.9 eV is HSE06's by our DFT code. These values leave out spin–orbit coupling, which hardly changes the ground state's gap.", "The study in r²SCAN has these doubts. The closed shell at a charge of +1 came out unstable beside a stable open one, from whose structure it wasn't started. So a lower form or spin of it may have been missed, and its energy and levels aren't settled. The hybrid ran only on its structures, so a level beside a charge of +1 isn't settled here either.", "As the Fermi level rises through the gap, the defect's charge seems to go from +3 to 0, then −1. (+3/0) isn't settled, and came out 0.60 eV above the valence-band top and 1.28 eV below the conduction-band bottom. It takes more than one electron at once (negative U), and there the charge +2 lies 0.18 eV higher and +1 lies 0.65 eV higher. (0/−1) lies 0.65 eV above the valence-band top and 1.24 eV below the conduction-band bottom.", "Counting from the valence-band top, the study from r²SCAN's energies, in the same gap, has (+3/0) at 0.49 eV; (0/−1) at 0.73 eV. Not all of that study's levels are settled.", "At a charge of −1, it has 5 Hf at 2.20 to 2.30 Å, where N had 5 Hf at 2.23 to 2.33 Å. At a charge of 0, with one unpaired electron and 42% of the atoms' spin on one C, it has 5 Hf at 2.24 to 2.38 Å, where N had 5 Hf at 2.23 to 2.33 Å. At a charge of +3, it has 1 N at 1.35 Å and 2 Hf at 2.19 to 2.26 Å, where N had 5 Hf at 2.23 to 2.33 Å (of which 3 Hf are now 2.48 to 2.89 Å away), and lies 0.8 Å off the site, and one N atom has moved 0.9 Å towards the defect's site."], "on_the_method": {"known_error": "Only two deep acceptors' levels were checked, which were 0.06 and 0.13 eV deeper than measured."}}, "run_times": {"this_property": ["Our DFT code, r²SCAN single point (7 atoms, 108 k-points): 7 s on 4 vCPUs (Intel Xeon).", "Our DFT code, HSE06 single point with band energies (7 atoms, 196 k-points, bands at 4 k-points): 2.3 min on 16 vCPUs (Intel Xeon).", "Our DFT code, r²SCAN single point with band energies (7 atoms, 225 k-points, bands at 4 k-points): 10 s on 4 vCPUs (Intel Xeon).", "Our DFT code, r²SCAN DFPT Γ-point phonons, permittivity and Born charges with their ground state (7 atoms, 240 k-points, further k-points of its own for the field's response): 59 s on 16 vCPUs (AMD EPYC).", "pydefect, finite-size charge corrections, 22 runs: 2 to 5 s each on 4 vCPUs, summing to 65 s.", "Its runs, timed or not, include those on the perfect crystal, and the semilocal search for the defect's structures."]}}